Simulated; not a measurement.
{"formula": "PbPaCl6", "space_group": "P-31c", "property": "relaxed structure and formation energy", "method": {"name": "r²SCAN+rVV10", "program": "dft", "known_error": "On compounds of Pa to Cm in our tests, with or without rVV10, it missed over 50 measured formation enthalpies by 0.07 to 0.08 eV per atom and 147 volumes by 2.2% on average. Its competing phases and elements may have used any of our builds. Put on one zero, their energies agreed within 0.13 meV per atom in nine of ten, but about one magnetic run in fifty ended in another state."}, "notes": ["A learned potential took the relaxation's first steps, and DFT finished it. No distortion of lower symmetry was looked for, except any that an order of spins or orbitals brings, so the crystal may be unstable against one.", "The values with spin–orbit coupling rest on a further run, with no atom moved and the spins started along c. All the others leave it out. With Pa to Cm we haven't tested the coupling's effect on the formation energy against measurement, and it can differ much between functionals and between programs.", "The hull is built from a list of measured and predicted phases of these elements, in the same method. Most of those were relaxed by a learned potential and then loosely by DFT, which in a few left the potential's cell as it was.", "In our tests the cohesive energies of Th to Cm missed by up to 1 eV per atom.", "Without spin–orbit coupling, which lowers free atoms of Tl, Pb, Bi and Po, the cohesive energy is too high.", "The formation energy is relative to fcc Pb, tetragonal Pa and Cl₂ molecules.", "Our list of phases has no other structure of this formula, so none was compared.", "Few compounds of Pa have been made, so a missing competing phase is likelier than usual.", "A partly filled 5f shell has several states in r²SCAN, and a calculation can end in one that is up to 0.1 eV per atom above the lowest, with another gap and another ranking of the magnetic orders.", "The moments on protactinium are the spins alone, without the orbital moment, which opposes the spin and is usually as large or larger. The real moments on protactinium, and their order, may be quite different, or they may vanish.", "Protactinium has no stable isotope, so this crystal is radioactive.", "Its two gaps alone don't show whether spin–orbit coupling has inverted the bands.", "With spin–orbit coupling a gap in r²SCAN+rVV10 is usually too narrow, unless the bands are inverted, so it needn't be nearer the real one than the gap without.", "r²SCAN+rVV10 can choose the wrong magnetic order, or give one to a crystal that really has none."], "caution": "Some of these results are doubtful; see the notes after them.", "structure": {"cell": {"a": 6.653, "c": 12.608}, "sites": [["Pb", "2c", "1/3", "2/3", 0.25], ["Pa", "2b", 0, 0, 0], ["Cl", "12i", 0.0272, 0.339, 0.6209]], "relaxed_in": "r²SCAN+rVV10", "before_relaxation": {"source": "a calculated one from the Alexandria database", "space_group": "P-31c", "cell": {"a": 6.889, "c": 12.919}, "sites": [["Pb", "2c", "1/3", "2/3", 0.25], ["Pa", "2b", 0, 0, 0], ["Cl", "12i", 0.0054, 0.3183, 0.6187]]}}, "values": {"formation_energy_eV_per_atom": -1.945, "energy_above_hull_meV_per_atom": 40, "cohesive_energy_eV_per_atom": 4.17, "band_gap_eV": 1.17, "gap_is_direct": true, "least_direct_gap_eV": 1.17, "density_g_per_cm3": 4.47, "volume_Å3_per_atom": 30.2, "magnetic_order": "ferromagnetic", "kind_of_order_is_decided_in_this_method": false, "net_moment_μB_per_formula_unit": 1.0, "formation_energy_with_spin_orbit_eV_per_atom": -1.902, "band_gap_with_spin_orbit_eV": 0.81, "dimensions_of_bonding": 3, "is_polar": false, "nearest_neighbours_Å": {"Pa–Cl": 2.65, "Pb–Cl": 2.88}, "neighbours": {"Pb": "6 Cl at 2.88 Å [PbCl₆ octahedron]", "Pa": "6 Cl at 2.65 Å [PaCl₆ octahedron]", "Cl": "1 Pa at 2.65 Å and 1 Pb at 2.88 Å"}, "lowest_mixture_of_other_formulas": [{"formula": "PaCl4", "space_group": "I4_1/a", "share_of_atoms": 0.625, "formation_energy_eV_per_atom": -2.297, "structure_is_by_analogy": true}, {"formula": "PbCl2", "space_group": "Pnma", "share_of_atoms": 0.375, "formation_energy_eV_per_atom": -1.464, "structure_is_from": "the Materials Project"}], "energy_above_that_mixture_meV_per_atom": 40}, "notes_on_the_results": {"notes": ["Another state ties with parallel spins, which are shown by convention.", "The lowest orders that were compared lie within 1 meV per magnetic atom of each other, so in this method the crystal would order only below about 10 K, if at all, unless other pairs of spins couple more strongly.", "Through its 6 Cl, Pb shares corners with 6 Pa. Through its 6 Cl, Pa shares corners with 6 Pb.", "The PaCl₄ in the mixture lies 2 meV per atom below a measured form, which is in space group I4_1/amd (COD 4031206).", "The magnetic order is undecided, since the lowest states are too close to rank with confidence.", "The gap depends on the order: in r²SCAN+rVV10 and on the same k-points, another state, with opposed spins and no net moment, has a gap that is 0.09 eV wider.", "The band gap is direct, at H. Both edges of the gap belong to the majority spin. The valence bands are as high at M, to within 0.01 eV. r²SCAN puts the filled 5f levels of protactinium too high and the empty ones too low, so the real gap may be much wider than r²SCAN's, as it was by 1.5 to 2 eV in our tests of three dioxides."]}, "run_times": {"relaxation_and_ground_state": ["The learned potential PET-MAD, first guess at the structure, which DFT may not use (16 atoms): 15 s on 4 vCPUs (AMD EPYC).", "r²SCAN+rVV10 single point, 5 runs (16 atoms): from 13 s (18 k-points, light settings) to 25 s (32 k-points, spin-polarised) on 4 vCPUs (Intel Xeon), summing to 99 s.", "r²SCAN+rVV10 single point, 6 runs (spin-polarised): from 12 s (32 atoms, 9 k-points, light settings) to 24 s (32 atoms, 16 k-points, light settings) on 16 vCPUs (Intel Xeon), summing to 1.9 min.", "r²SCAN+rVV10 relaxation (16 atoms, 32 k-points, spin-polarised, 5 steps): 16 s on 16 vCPUs (Intel Xeon).", "r²SCAN+rVV10 single point with band energies, 3 runs (16 atoms, spin-polarised): from 11 s (18 k-points, bands at 14 k-points) to 22 s (108 k-points, bands at 35 k-points) on 16 vCPUs (Intel Xeon), summing to 53 s.", "r²SCAN+rVV10+SOC single point with band energies, 2 runs (16 atoms, 18 k-points): 26 s (with a search for the band edges over many further k-points) and 32 s (bands at 14 k-points) on 16 vCPUs (Intel Xeon).", "Together these used 71 vCPU-minutes."]}}